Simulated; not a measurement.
{"formula": "La2MgPtO6", "space_group": "P2_1/c", "property": "point defect", "of": {"defect": "Li on Mg's site"}, "method": {"name": "HSE06 supercell at one k-point, with the atoms held where r²SCAN left them after a search in PBEsol, and corrected for its size", "program": "VASP 6.6.1, with our DFT code for the band gap and the permittivities, and pydefect 0.10.1 for the correction", "known_error": "Only two deep acceptors' levels were checked, which were 0.06 and 0.13 eV deeper than measured."}, "notes": ["Charges from +1 to −1 were calculated, in a supercell of 80 atoms whose images lie 11.2 Å apart. There, at one mean-value k-point, away from Γ, VASP relaxed ten defect structures with PBEsol, and then, with r²SCAN, the best at each charge that the defect held. A relaxation stops, often at its first step in the second functional, once it is predicted to gain under 4 meV more in the first or 8 meV in the second, and that gain is counted. One that runs out of steps may have up to 50 meV left. The size correction (after Kumagai and Oba) uses a static permittivity of 18.6 to 19.2 by axis.", "Only the nearest neighbours are listed, so longer bonds may be left out.", "In such a compound of Pt, HSE06's gap may be too wide as well as too narrow, and the levels' depths err with it.", "The remaining notes are on the crystal's structure and ground state.", "In our tests on compounds of Rh, Ir, Pd, Pt or Au with oxygen or a halogen, the gap in r²SCAN was typically 30 to 50% narrower than HSE06's, which may itself be too wide."], "caution": "Some of these results are doubtful; see the notes after them.", "values": {"host_band_gap_eV": 3.9, "stable_charges": null, "transition_levels": [{"charges": "0/-1", "above_valence_band_eV": null, "below_conduction_band_eV": null}]}, "structure": {"cell": {"a": 5.589, "b": 5.642, "c": 9.692, "beta": 125.23}, "sites": [["La", "4e", 0.2589, 0.0414, 0.7498], ["Mg", "2a", 0, 0, 0], ["Pt", "2d", 0.5, 0, 0.5], ["O", "4e", 0.1695, 0.0187, 0.2519], ["O", "4e", 0.2567, 0.7087, 0.0443], ["O", "4e", 0.3372, 0.2129, 0.0446]], "relaxed_in": "r²SCAN", "starting_structure": "a calculated one from the Open Quantum Materials Database"}, "ground_state": {"method": "r²SCAN", "program": "our DFT code", "energy_above_hull_meV_per_atom": 0, "magnetic_order": "none"}, "notes_on_the_results": {"notes": ["VASP then ran HSE06 on two of the defect's structures and on the perfect cell, with the atoms held. Those are the states that were stable in r²SCAN or might become so, and the hybrid hasn't tested any other charge. The valence-band top is the perfect cell's highest level, moved by r²SCAN's step from its k-point to the true top, and the gap of 3.9 eV is HSE06's by our DFT code. These values leave out spin–orbit coupling, which narrows the ground state's gap by 0.09 eV.", "The study in r²SCAN has these doubts. A hole traps itself beside it by 0.48 eV, and in the perfect crystal by 0.34 eV, so the defect hardly binds it, and the energy and levels at a charge of 0 aren't counted. The hybrid ran only on its structures, so a level beside a charge of 0 isn't settled here either.", "As the Fermi level rises through the gap, the defect's charge seems to go from 0 to −1. (0/−1) isn't settled: at a charge of 0, the study in r²SCAN, with self-interaction taken out, traps its hole, and the hybrid binds it less than that study does, and by under 0.6 eV if at all, on a structure from that study. It isn't known whether the defect can turn positive.", "Counting from the valence-band top, the study from r²SCAN's energies, in the same gap, has (0/−1) at 0.48 eV. That study's energy at a charge of 0 isn't plain r²SCAN's, whose self-interaction tends to spread a carrier. The trapped hole's energy is taken from its orbital, as calculated in the same structure without that carrier. Not all of that study's levels are settled.", "At a charge of −1, it has 6 O at 2.05 to 2.10 Å, where Mg had 6 O at 2.06 Å.", "With self-interaction taken out, the study in r²SCAN traps a hole 0.48 eV from the valence-band top, at a charge of 0. Methods can differ by half an eV or more on such a carrier, even on one structure.", "These further numbers aren't settled. A state at a charge of 0 isn't counted, since a carrier is bound less than in r²SCAN with its self-interaction taken out. If it is counted, then by HSE06's own states, at 0 and −1, (0/−1) lies 0.22 eV above the valence-band top. The energy of so spread a hole depends on the cell. At its one k-point, the perfect crystal's highest filled level lies 0.16 eV below the valence-band top, and the hole gains up to 0.13 eV by exchange with itself.", "No starting structure put a second hole into the first one's distortion, so a state with two may lie lower than any here, which would deepen its level or add one."]}, "run_times": {"this_property": ["Our DFT code, r²SCAN single point (20 atoms, 36 k-points): 13 s on 4 vCPUs (AMD EPYC).", "Our DFT code, HSE06 single point with band energies (20 atoms, 32 k-points, bands at 1 k-point): 1.9 min on 16 vCPUs (AMD EPYC).", "Our DFT code, r²SCAN single point with band energies (20 atoms, 72 k-points, bands at 4 k-points): 22 s on 4 vCPUs (AMD EPYC).", "Our DFT code, r²SCAN DFPT Γ-point phonons, permittivity and Born charges with their ground state (20 atoms, 75 k-points, further k-points of its own for the field's response): 63 s on 16 vCPUs (AMD EPYC).", "pydefect, finite-size charge corrections, 14 runs: 2 to 4 s each on 4 vCPUs (Intel Xeon), summing to 30 s.", "Its runs, timed or not, include those on the perfect crystal, and the semilocal search for the defect's structures."]}}